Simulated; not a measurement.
{"formula": "CaMnFeSi2", "space_group": "I-4m2", "property": "magnetic moments under pressure", "method": {"name": "r²SCAN, from cells of slightly less and more volume with the shape and atoms relaxed, at 0 K", "program": "dft", "known_error": "In our tests of r²SCAN on three strongly magnetic metals, the net moment's fall with pressure was within 12% of the measured one in two of them, but three times too small in YFe₂, and in 29 crystals whose d ln m/d ln V was 1 or more, another meta-GGA found no magnetic order in half, and typically differed by a factor of two in the rest."}, "notes": ["The remaining notes are on the crystal's structure and ground state.", "r²SCAN puts the magnetic metals Cr, Fe and Co too low in energy beside many of their compounds, so one that has been made can seem unstable, most of all where that element is among its competing phases.", "r²SCAN can give a metal moments that are too large, or that the real one lacks, and can choose the wrong order."], "caution": "The crystal's structure or ground state is in some doubt; see the notes after the results.", "structure": {"cell": {"a": 3.95, "c": 10.498}, "sites": [["Ca", "2a", 0, 0, 0], ["Mn", "2c", 0, 0.5, 0.25], ["Fe", "2d", 0, 0.5, 0.75], ["Si", "4e", 0, 0, 0.3815]], "relaxed_in": "r²SCAN", "starting_structure": "a calculated one from the Alexandria database"}, "values": {"log_moment_slope_with_log_volume": 1.17, "hydrostatic_bulk_modulus_GPa": 84.4}, "ground_state": {"method": "r²SCAN", "program": "dft", "energy_above_hull_meV_per_atom": 61, "magnetic_order": "antiferromagnetic"}, "notes_on_the_results": {"notes": ["With 2% less and more volume (steps of 0.02 in ln V), and the shape and atoms relaxed, in the same magnetic order, the pressure changes by +1.77 and −1.61 GPa, which is a bulk modulus of 84.4 GPa. Each 1% of volume changes a by 0.36% and c by 0.28%.", "The integral of the spin density's size, which is 1.25 μB per atom, changes by −2.37% when squeezed and by +2.32% when stretched, so d ln m/d ln V is 1.17.", "The remaining notes are on the crystal's structure and ground state.", "In its magnetic order, a distortion strains the crystal by up to 0.6% and shifts atoms by up to 0.03 Å, which is averaged out in the structure that is given."]}, "run_times": {"this_property": ["r²SCAN relaxation in a fixed cell, 6 runs (20 atoms, 280 k-points, spin-polarised): from 40 s (1 step) to 79 s (4 steps) on 16 vCPUs (AMD EPYC), summing to 5.7 min."]}}